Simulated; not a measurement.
{"formula": "Y3ZrPd12", "space_group": "P4/mmm", "property": "optical response and colour of a metal", "method": {"name": "r²SCAN", "program": "dft", "known_error": "In our tests on 21 metals, its reflectance near 633 nm missed the measured one by 4 percentage points in the median, but by 19 to 28 in copper, TiN and AuAl₂, and in an earlier test by 38 in VN."}, "notes": ["The spectrum is that of independent particles, without local fields or spin–orbit coupling. The free electrons' damping isn't calculated, but taken as 0.1 eV. The transitions between bands are smeared by 0.1 eV, and their lifetimes, which would smooth peaks and dips, are left out.", "A reflectance is a flat surface's at normal incidence, and the colour is that of its mirror reflection in daylight. They and ε are means over polarisations. The film is free-standing and has that mean ε, and the sunlight is AM1.5G. The sphere is far smaller than the wavelength, and a value for a range is a mean over photon energy.", "The lowest plasmon is taken as the first energy at which ε₁ rises through zero with an ε₂ under 2, or under 5 if that zero is sharp. The strongest peak of energy loss can lie far higher. Over 8 eV ε₁ often grazes zero, so the plasmon can be many eV wide, and another zero could have counted. Its energy hasn't been tested against measurement."], "values": {"unscreened_plasma_energy_of_free_electrons_eV": 3.98, "polarisation_of_plasmon_and_onset": "none, as they are those of the mean ε", "lowest_plasmon_eV": 9.43, "interband_onset_eV": null, "reflectance_percent": {"450 nm": 59, "550 nm": 55, "633 nm": 52, "650 nm": 52}, "permittivity_at_633_nm": {"ε1": 24, "ε2": 23}, "interband_ε2": {"0.5 eV": 15, "0.75 eV": 4.0, "1 eV": 4.6, "1.25 eV": 7.5, "1.5 eV": 5.8, "2 eV": 25, "3 eV": 22, "5 eV": 10}, "colour_CIELAB": {"L*": 79, "a*": 0, "b*": -3, "C*": 3}, "sunlight_absorbed_by_an_opaque_piece_percent": 49, "daylight_through_a_10_nm_film_percent": 14, "width_of_hyperbolic_range_eV": 0.0, "absorption_of_a_small_sphere_in_water_um2_per_um3": {"400 to 700 nm": 8.0, "700 to 1350 nm": 3.7}, "mean_interband_ε2_from_800_to_2500_nm": 6.3}, "structure": {"cell": {"a": 4.068, "c": 16.294}, "sites": [["Y", "1a", 0, 0, 0], ["Y", "2g", 0, 0, 0.2517], ["Zr", "1b", 0, 0, 0.5], ["Pd", "1c", 0.5, 0.5, 0], ["Pd", "1d", 0.5, 0.5, 0.5], ["Pd", "2h", 0.5, 0.5, 0.2542], ["Pd", "4i", 0, 0.5, 0.1269], ["Pd", "4i", 0, 0.5, 0.3817]], "relaxed_in": "r²SCAN", "starting_structure": "a calculated one from the Alexandria database"}, "ground_state": {"method": "r²SCAN", "program": "dft", "energy_above_hull_meV_per_atom": 1, "magnetic_order": "none"}, "notes_on_the_results": {"notes": ["The mean ε₁ first rises through zero at 0.91 eV, but with an ε₂ of 5.4 that is too damped to count as a plasmon. The lowest zero that is sharp, or has little loss, is the plasmon at 9.43 eV. By axis, the lowest plasmons are: none under 8 eV (a zero at 0.91 eV is too damped) across c and 0.90 eV along c.", "Up to 8 eV, the mean ε₂ of the transitions between bands has local peaks of 9.5 at 1.2 eV and 31 at 2.5 eV. It is already over 1 at 0.3 eV, the lowest energy that is looked at, so no onset is given. A clear window, in which it stays under 1 just above the plasmon, is looked for only where the plasmon lies under 5 eV.", "Between 0.5 and 5 eV, a small sphere of it in water absorbs with its most prominent peak at 0.87 eV, where its cross-section for each volume is 16 μm² per μm³ and ε is −2.6 + 5.0i for the polarisation that absorbs most. By 5 eV that cross-section has risen further, to 53. The sphere's plasmon needs ε₁ near −3.5 and a small ε₂.", "From 2.69 eV to 2.88 eV, ε₁ is negative for one polarisation and positive for another. But to count as hyperbolic it has to be larger in size than ε₂ in both, and no such range is 0.05 eV wide. Within that stretch it comes nearest at 2.80 eV, where ε is −3.2 + 27i across c and 3.2 + 28i along c."]}, "run_times": {"this_property": ["r²SCAN single point with independent-particle optics (16 atoms, 256 k-points, 128-point k-mesh for the optics, 292 bands, k·p interpolation between the k-points): 4.1 min on 4 vCPUs (AMD EPYC)."]}}